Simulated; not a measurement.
{"material": "amorphous SiO₂/largely crystalline HfO₂ with an oxide layer of 50% In and 50% Nb, at 10.9×10¹⁴ cations/cm²", "family": "thinner and thicker dipole layers between amorphous silica and largely crystalline hafnia", "design": {"dopant": "Nb", "codopant": "In", "share": 50, "cations": 12}, "added_cations_1e14_per_cm2": {"In": 5.44, "Nb": 5.44}, "method": "Learned potentials made this structure. NEP89 quenched the two films, and PET-MAD relaxed them, and then, with every mass set to 25 u, melted the middle of the stack at 5000 K, held it at 3200 K for 4.5 ps, cooled it to 1400 K in 9 ps and then to 100 K, and relaxed it. r²SCAN at 500 eV (PAW, Γ point, dipole correction) then relaxed it for up to 12 steps, towards 0.12 eV/Å. Atoms tagged 0 stayed where the potentials put them, and those tagged 2 moved as one body. The undoped stacks' and crystalline oxides' values were calculated beforehand in the DFT code, with the same PAW files. A threshold shift is the vacuum step of a blank, which is the same stack with a layer of HfO₂, less this stack's. The blank's layer has as many cations as this one. What HSE06 adds to the blank is taken from a blank with eight. No cell was tested for whether bonds still join the silica to the hafnia.", "check_against_measurements": "At this dose the method failed its check. With La, Al and Y, mean shifts from the blank were 0.37 V off, where predicting no shift gives 0.29, though the three came out in the measured order. From the stack with no layer, which wasn't the check's zero, they were 0.20 V off. The measured values were interpolated or scaled from other doses, and the other elements and quantities are unchecked at this one. No measured shift was compared for In. No measured shift was compared for Nb.", "limits": "There is no silicon channel, gate metal or fixed charge, and the layer was put at the interface by hand. The potentials have no explicit long-range electrostatics. PET-MAD's energies favour large dipoles more than r²SCAN's do, so it probably exaggerates differences between layers. The slab's free faces can set its gap. The melt's height is fixed by an assumed volume for each oxide, which the added thickness mostly repeats.", "note": "This is one small glass. Its step scatters from glass to glass by 0.6 to 1.2 V, depending on the layer, so only the mean of many is a prediction. A state's shares are as the DFT code divides it among the atoms, and another division would give other shares.", "zero_of_the_shifts": "The blank only adds HfO₂ to HfO₂, which should shift nothing, yet its vacuum step lies 0.41 ± 0.05 V from that of the stack with no layer, for an unknown cause. So the zero of these shifts is unsure by about that much, and those from the blank were mostly more negative than the measured ones. This layer's mean shift is negative from the blank and positive from the stack with no layer, so the calculation doesn't show which way it moves a threshold.", "threshold_shift_of_all_cells_V": {"mean": -0.185, "standard_error": 0.071, "cells": 127, "mean_from_the_stack_with_no_layer": 0.226}, "r2SCAN": {"vacuum_step_hafnia_less_silica_eV": -2.898, "slab_gap_eV": 1.736, "highest_filled_state_shares": {"O": 0.94, "Si": 0.02, "Hf": 0.0, "In": 0.04, "Nb": 0.0}, "lowest_empty_state_shares": {"O": 0.31, "Si": 0.0, "Hf": 0.04, "In": 0.01, "Nb": 0.65}, "threshold_shift_V": 0.922, "largest_force_left_eV_per_angstrom": 0.059, "dopants": {"In": {"effective_coordination_number": 4.95, "oxygen_bond_angstrom": 2.134, "share_of_its_oxygens_on_Si": 0.45, "share_of_its_oxygens_on_Hf": 0.52}, "Nb": {"effective_coordination_number": 4.64, "oxygen_bond_angstrom": 1.919, "share_of_its_oxygens_on_Si": 0.31, "share_of_its_oxygens_on_Hf": 0.46}}, "Si_O_Si_bridges": 38, "oxygens_on_one_Si": 21, "O_O_bonds": 0}, "structure_from_the_learned_potentials": {"cell_angstrom": [10.5, 10.5, 31.0], "elements": "O O Si O Si O O O O O Si Si O O O O O O O Si O O Si O O O O O Si O O O O Si O Si O Si O O Si O O O Si O O O Si O Si Si Si Si Si O O O O O O O O O Si Si Si Si O Si O Si Hf O O O Hf Hf O O O O O O Hf Hf O O O O O O O O O O O O O O O Hf Hf O O Hf Hf O O Hf Hf O O O Hf O O Hf Hf Hf O Hf O O O O O Hf O O Hf Hf O Hf O O O O Hf Hf O O Hf Hf O In O O O In In In O Nb Nb Nb O O O O O Nb O O O O In O O O O O In Nb O Nb O O O O", "tags": "000100110111100000111011001101010000010101100100101111111100111110000000112212212121222121111221222222112111122221221122112121122211211112121112111111111111111111111111111111111111", "positions_angstrom": [[3.497, 2.172, 6.336], [4.709, 10.22, 8.664], [0.591, 2.062, 8.698], [7.435, 2.557, 9.423], [2.102, 1.363, 6.347], [1.678, 7.81, 5.239], [0.793, 2.148, 10.322], [2.959, 3.539, 10.565], [9.574, 1.588, 8.355], [8.813, 0.576, 10.545], [6.082, 3.382, 9.226], [10.35, 0.711, 14.355], [5.568, 3.808, 10.686], [1.025, 2.388, 5.681], [9.637, 4.157, 6.43], [4.038, 8.484, 5.891], [7.383, 0.137, 8.306], [5.687, 0.768, 6.496], [4.829, 8.448, 10.566], [4.174, 4.425, 11.161], [9.231, 6.722, 10.794], [10.448, 8.305, 8.972], [4.522, 10.068, 10.304], [0.267, 1.828, 15.4], [1.365, 6.654, 7.619], [8.922, 6.267, 8.05], [7.744, 8.246, 9.482], [2.336, 7.757, 9.892], [2.509, 8.99, 5.997], [7.657, 9.903, 12.549], [2.26, 10.498, 5.471], [3.191, 0.038, 11.044], [4.19, 7.248, 8.267], [8.236, 1.189, 9.174], [9.948, 6.637, 5.704], [6.011, 10.142, 7.638], [7.526, 5.428, 6.01], [3.896, 7.326, 9.856], [5.747, 3.474, 6.411], [2.689, 10.196, 20.051], [4.978, 2.168, 6.951], [8.965, 0.117, 14.949], [10.011, 1.11, 12.808], [4.911, 2.234, 8.594], [9.001, 5.64, 6.558], [6.803, 7.129, 13.2], [5.216, 6.1, 6.371], [1.629, 1.094, 7.895], [1.743, 2.854, 11.411], [0.963, 3.523, 8.058], [3.36, 7.595, 14.537], [9.111, 7.351, 9.291], [6.323, 0.525, 12.592], [9.64, 3.708, 18.69], [4.667, 6.271, 16.896], [4.114, 5.952, 10.667], [7.142, 7.704, 16.332], [8.151, 10.419, 18.252], [6.573, 4.87, 8.464], [2.074, 9.091, 7.549], [5.5, 4.942, 16.862], [3.664, 8.712, 13.488], [2.259, 2.11, 12.764], [5.74, 0.332, 11.099], [8.617, 0.754, 12.108], [6.244, 4.941, 6.857], [4.938, 7.596, 6.899], [1.471, 7.997, 8.545], [6.199, 8.6, 7.171], [1.042, 6.544, 6.02], [1.518, 5.007, 5.736], [0.704, 3.779, 6.456], [6.366, 8.977, 17.865], [2.821, 2.143, 20.057], [6.303, 6.463, 23.946], [9.803, 3.94, 23.756], [6.166, 3.524, 21.564], [8.053, 5.348, 24.238], [8.049, 9.227, 25.692], [8.089, 10.327, 21.933], [6.303, 3.938, 23.754], [8.158, 5.084, 22.0], [2.802, 6.462, 23.948], [1.102, 7.861, 21.953], [4.552, 5.348, 24.238], [1.051, 0.1, 24.224], [8.056, 6.788, 25.758], [0.296, 6.361, 15.81], [9.802, 1.219, 23.938], [4.516, 2.523, 21.953], [6.19, 4.917, 20.041], [6.071, 9.988, 19.859], [7.726, 7.828, 18.941], [4.55, 9.228, 25.696], [4.552, 6.787, 25.761], [1.078, 5.042, 22.166], [6.3, 9.191, 23.743], [4.551, 3.974, 25.707], [9.803, 6.465, 23.936], [4.55, 1.532, 25.753], [9.803, 9.194, 23.741], [6.303, 7.937, 25.329], [4.509, 6.074, 20.118], [8.048, 7.824, 21.88], [2.802, 9.188, 23.742], [7.787, 6.328, 20.373], [9.742, 3.592, 21.683], [0.53, 3.955, 17.746], [10.314, 4.644, 20.055], [1.051, 5.348, 24.237], [9.803, 7.936, 25.323], [1.053, 3.974, 25.709], [1.052, 1.531, 25.755], [4.486, 5.104, 22.021], [2.802, 7.937, 25.329], [2.801, 1.215, 23.937], [4.683, 10.198, 17.729], [4.992, 0.943, 16.046], [9.802, 2.681, 25.336], [6.302, 2.681, 25.334], [3.162, 0.911, 15.227], [8.184, 1.001, 16.527], [8.051, 3.974, 25.711], [8.43, 4.888, 18.625], [2.8, 3.938, 23.753], [3.078, 7.513, 20.623], [2.562, 6.281, 13.87], [4.55, 0.099, 24.222], [1.047, 6.787, 25.758], [6.302, 1.215, 23.94], [9.792, 8.853, 21.714], [2.837, 3.57, 21.636], [8.052, 1.532, 25.757], [4.428, 1.061, 19.265], [1.157, 10.361, 22.077], [7.968, 2.55, 21.684], [5.9, 7.29, 20.882], [1.051, 9.227, 25.695], [1.163, 6.28, 20.558], [8.052, 0.102, 24.223], [3.154, 5.756, 17.252], [10.211, 10.016, 20.057], [6.405, 9.061, 21.628], [2.802, 2.681, 25.332], [9.699, 2.344, 19.795], [7.602, 7.855, 11.471], [2.762, 4.954, 20.074], [2.233, 8.084, 15.623], [4.065, 4.304, 12.803], [9.618, 8.586, 18.618], [7.884, 1.055, 20.098], [3.109, 0.193, 13.166], [6.056, 2.139, 19.809], [2.387, 4.434, 13.663], [7.758, 6.939, 14.778], [0.388, 8.361, 15.267], [4.463, 9.804, 22.084], [0.938, 6.755, 18.47], [6.604, 2.234, 16.162], [3.971, 2.061, 17.533], [9.813, 7.248, 20.322], [1.13, 1.106, 20.109], [1.124, 4.182, 12.287], [5.039, 7.221, 18.197], [0.897, 9.934, 14.196], [0.983, 2.465, 21.641], [1.98, 2.06, 16.545], [2.125, 3.968, 15.444], [4.598, 7.042, 15.451], [5.274, 0.593, 13.784], [9.403, 7.776, 14.226], [8.817, 2.733, 17.512], [7.315, 4.153, 16.913], [2.692, 9.12, 21.63], [6.616, 10.198, 16.215], [1.308, 5.57, 17.104], [7.996, 5.193, 15.226], [1.123, 1.196, 18.302], [7.408, 1.765, 12.556], [10.333, 9.071, 16.816]]}, "structure_after_r2SCAN": {"cell_angstrom": [10.5, 10.5, 31.0], "elements": "O O Si O Si O O O O O Si Si O O O O O O O Si O O Si O O O O O Si O O O O Si O Si O Si O O Si O O O Si O O O Si O Si Si Si Si Si O O O O O O O O O Si Si Si Si O Si O Si Hf O O O Hf Hf O O O O O O Hf Hf O O O O O O O O O O O O O O O Hf Hf O O Hf Hf O O Hf Hf O O O Hf O O Hf Hf Hf O Hf O O O O O Hf O O Hf Hf O Hf O O O O Hf Hf O O Hf Hf O In O O O In In In O Nb Nb Nb O O O O O Nb O O O O In O O O O O In Nb O Nb O O O O", "tags": "000100110111100000111011001101010000010101100100101111111100111110000000112212212121222121111221222222112111122221221122112121122211211112121112111111111111111111111111111111111111", "positions_angstrom": [[3.497, 2.172, 6.336], [4.709, 10.22, 8.664], [0.591, 2.062, 8.698], [7.438, 2.553, 9.44], [2.102, 1.363, 6.347], [1.678, 7.81, 5.239], [0.795, 2.107, 10.316], [2.967, 3.534, 10.509], [9.574, 1.588, 8.355], [8.776, 0.518, 10.521], [6.089, 3.376, 9.211], [10.424, 0.557, 14.236], [5.58, 3.795, 10.676], [1.025, 2.388, 5.681], [9.637, 4.157, 6.43], [4.038, 8.484, 5.891], [7.383, 0.137, 8.306], [5.687, 0.768, 6.496], [4.847, 8.431, 10.56], [4.18, 4.41, 11.124], [9.218, 6.694, 10.78], [10.448, 8.305, 8.972], [4.514, 10.043, 10.279], [0.434, 1.779, 15.084], [1.365, 6.654, 7.619], [8.922, 6.267, 8.05], [7.749, 8.238, 9.464], [2.34, 7.75, 9.891], [2.509, 8.99, 5.997], [7.595, 9.807, 12.502], [2.26, 10.498, 5.471], [3.15, -0.037, 10.994], [4.19, 7.248, 8.267], [8.236, 1.189, 9.174], [9.948, 6.637, 5.704], [6.011, 10.142, 7.638], [7.526, 5.428, 6.01], [3.896, 7.315, 9.849], [5.747, 3.474, 6.411], [2.526, 9.687, 19.84], [4.978, 2.168, 6.951], [9.113, -0.103, 14.916], [10.006, 0.936, 12.719], [4.911, 2.234, 8.594], [9.001, 5.64, 6.558], [6.761, 6.928, 13.117], [5.216, 6.1, 6.371], [1.629, 1.094, 7.895], [1.774, 2.819, 11.357], [0.963, 3.523, 8.058], [3.33, 7.441, 14.448], [9.121, 7.343, 9.281], [6.291, 0.454, 12.554], [9.547, 3.262, 18.433], [4.616, 5.976, 16.754], [4.113, 5.942, 10.66], [7.259, 7.37, 16.211], [7.969, 10.032, 18.051], [6.573, 4.87, 8.464], [2.074, 9.091, 7.549], [5.414, 4.641, 16.546], [3.687, 8.573, 13.432], [2.346, 2.087, 12.695], [5.703, 0.354, 11.062], [8.581, 0.644, 12.079], [6.244, 4.941, 6.857], [4.938, 7.596, 6.899], [1.471, 7.997, 8.545], [6.199, 8.6, 7.171], [1.042, 6.544, 6.02], [1.518, 5.007, 5.736], [0.704, 3.779, 6.456], [6.33, 8.63, 17.679], [2.558, 1.647, 19.753], [6.135, 5.824, 23.692], [9.635, 3.301, 23.502], [6.023, 2.996, 21.25], [7.885, 4.708, 23.984], [7.881, 8.588, 25.438], [7.963, 9.732, 21.713], [6.135, 3.299, 23.5], [7.958, 4.495, 21.725], [2.635, 5.823, 23.694], [0.945, 7.285, 21.722], [4.384, 4.709, 23.984], [0.883, -0.539, 23.97], [7.888, 6.149, 25.504], [0.353, 6.083, 15.664], [9.634, 0.58, 23.684], [4.374, 1.866, 21.452], [6.012, 4.409, 19.734], [5.942, 9.562, 19.721], [7.64, 7.47, 18.868], [4.382, 8.588, 25.442], [4.385, 6.148, 25.507], [0.914, 4.427, 21.927], [6.132, 8.552, 23.489], [4.383, 3.335, 25.453], [9.635, 5.826, 23.682], [4.383, 0.893, 25.499], [9.635, 8.554, 23.487], [6.136, 7.298, 25.075], [4.324, 5.552, 19.759], [7.858, 7.237, 21.7], [2.635, 8.549, 23.488], [7.586, 5.813, 20.159], [9.589, 3.016, 21.418], [0.471, 3.577, 17.517], [10.216, 4.082, 19.814], [0.884, 4.709, 23.983], [9.635, 7.296, 25.069], [0.885, 3.335, 25.455], [0.884, 0.892, 25.501], [4.338, 4.456, 21.745], [2.635, 7.298, 25.075], [2.634, 0.575, 23.683], [4.644, 9.858, 17.6], [4.89, 0.617, 15.928], [9.635, 2.042, 25.082], [6.134, 2.041, 25.081], [3.075, 0.662, 15.121], [8.028, 0.617, 16.381], [7.883, 3.334, 25.457], [8.332, 4.46, 18.392], [2.633, 3.299, 23.499], [2.917, 6.956, 20.368], [2.53, 6.138, 13.784], [4.383, -0.541, 23.968], [0.88, 6.147, 25.504], [6.134, 0.576, 23.686], [9.612, 8.259, 21.465], [2.666, 2.986, 21.356], [7.884, 0.892, 25.503], [4.328, 0.682, 19.162], [0.966, 9.748, 21.849], [7.819, 1.974, 21.474], [5.686, 6.724, 20.672], [0.883, 8.587, 25.441], [1.026, 5.719, 20.363], [7.884, -0.538, 23.969], [3.158, 5.532, 17.391], [10.089, 9.398, 19.777], [6.235, 8.48, 21.392], [2.634, 2.041, 25.078], [9.538, 1.838, 19.517], [7.535, 7.77, 11.417], [2.595, 4.393, 19.848], [2.197, 7.916, 15.531], [4.078, 4.26, 12.766], [9.608, 7.831, 18.38], [7.752, 0.503, 19.917], [3.051, 0.048, 13.078], [6.032, 1.716, 19.489], [2.398, 4.278, 13.607], [7.793, 6.623, 14.614], [0.368, 8.165, 15.09], [4.293, 9.225, 21.854], [0.771, 6.325, 18.304], [6.472, 1.903, 16.046], [3.869, 1.722, 17.452], [9.635, 6.595, 20.186], [0.921, 0.544, 19.807], [1.118, 4.109, 12.257], [5.108, 6.864, 18.045], [0.928, 9.751, 14.044], [0.79, 1.846, 21.401], [1.932, 1.815, 16.478], [2.225, 3.856, 15.455], [4.526, 6.856, 15.392], [5.211, 0.472, 13.712], [9.426, 7.482, 14.061], [8.781, 2.35, 17.209], [7.228, 3.806, 16.647], [2.516, 8.568, 21.376], [6.507, 9.823, 15.96], [1.318, 5.178, 16.886], [7.994, 4.858, 15.007], [0.94, 0.676, 18.01], [7.406, 1.665, 12.591], [10.231, 8.682, 16.674]]}, "run_times": ["melt and quench of 2 cells with the learned potential PET-MAD, 64 runs (180 atoms): 2,372 to 5,645 s each on 4 vCPUs (AMD EPYC, Intel Xeon).", "r²SCAN relaxation, 128 runs (180 atoms): 135 to 1,018 s each on 16 vCPUs (AMD EPYC, Intel Xeon).", "HSE06 single point, 4 runs (180 atoms): 771 to 895 s each on 16 vCPUs (AMD EPYC)."]}